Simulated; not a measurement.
{"formula": "ZnIn2Te4", "space_group": "I-4", "property": "an insulator's gap by self-consistent GW, with excitons in the screening", "method": {"name": "QSGW with the vertex, starting from the crystal as relaxed in r²SCAN+rVV10", "program": "VASP 6.6.1; our DFT code", "as_run": ["QSGW with the vertex, by VASP on top of our DFT code's G₀W₀, on the structure that r²SCAN+rVV10 relaxed in our DFT code, without spin–orbit coupling or phonons. Starting from HSE06, the levels and orbitals are iterated in both G and the screening, first plainly and then with the attraction between electrons and holes in the screening."], "by_quantity": ["band gap, least direct gap: QSGW with the vertex"], "in_general": "Quasiparticle self-consistent GW, with a vertex that adds the attraction between electrons and holes to its screening, and so removes most of plain QSGW's excess. A like method missed measured gaps by 0.3 eV on average over 101 crystals (Großmann and colleagues, 2025). Spin–orbit coupling and phonons, which both narrow gaps, are left out. Our DFT code calculates the first step and VASP the further cycles. Our own scripts extrapolate the first step in plane waves and k-points, add the cycles' change, corrected for their coarse mesh, and interpolate onto denser bands.", "caveats": ["The vertex's step is from 8 k-points, with 31 filled bands and 40 empty ones. The numerical error is about ±0.13 eV, its largest part from the vertex's bands and cycles."]}, "notes": ["QSGW with the vertex, by VASP on top of our DFT code's G₀W₀, on the structure that r²SCAN+rVV10 relaxed in our DFT code, without spin–orbit coupling or phonons. Starting from HSE06, the levels and orbitals are iterated in both G and the screening, first plainly and then with the attraction between electrons and holes in the screening.", "The attraction between electrons and holes makes the electrons screen more strongly, and that is what narrows the gap."], "values": {"band_gap_by_QSGW_with_the_vertex_in_eV": 2.0, "least_direct_gap_by_QSGW_with_the_vertex_in_eV": 2.0}, "structure": {"cell": {"a": 6.157, "c": 12.335}, "sites": [["Zn", "2a", 0, 0, 0], ["In", "2b", 0, 0, 0.5], ["In", "2c", 0, 0.5, 0.25], ["Te", "8g", 0.2134, 0.2648, 0.8676]], "relaxed_in": "r²SCAN+rVV10", "starting_structure": "a calculated one from the Materials Project"}, "notes_on_the_results": {"notes": ["Band gap by QSGW with the vertex: 2.00 eV, direct, at Γ.", "Between the two edge states HSE06 gives a gap of 1.73 eV, one step of GW from it gives 2.06, QSGW gives 2.17 and QSGW with the vertex gives 2.00.", "Spin–orbit coupling narrows r²SCAN's gap by 0.27 eV, which isn't included."], "on_the_method": {"uncertainty_of_the_calculation": {"band gap": "0.13 eV"}}}, "run_times": {"this_calculation": ["Our DFT code, G₀W₀@HSE06 quasiparticle energies with their ground state, 2 runs (7 atoms, 582 bands, 100 eV screening cutoff): 43 s (32 k-points) and 1.7 min (4×4×4 k-mesh) on 16 vCPUs (AMD EPYC).", "Our DFT code, G₀W₀@r²SCAN quasiparticle energies with their ground state, 3 runs (7 atoms, 4 k-points): from 14 s (582 bands, 100 eV screening cutoff) to 44 s (1,188 bands, 165 eV screening cutoff) on 4 vCPUs, summing to 84 s.", "Our DFT code, G₀W₀@r²SCAN quasiparticle energies with their ground state (7 atoms, 4 k-points, 2,289 bands, 260 eV screening cutoff): 56 s on 16 vCPUs (AMD EPYC).", "Our DFT code, r²SCAN+rVV10 single point with band energies (7 atoms, 36 k-points, bands at 11 k-points): 5 s on 4 vCPUs (AMD EPYC 9R45).", "Our DFT code, r²SCAN single point, 2 runs (7 atoms): 5 s (36 k-points) and 62 s (200 k-points) on 4 vCPUs.", "Our DFT code, r²SCAN single point with band energies, 2 runs (7 atoms, 36 k-points): 14 s (bands at 18 k-points) and 30 s (bands at 62 k-points) on 4 vCPUs.", "Our DFT code, r²SCAN+SOC single point with band energies (7 atoms, 36 k-points, with a search for the band edges over many further k-points): 6 s on 16 vCPUs (AMD EPYC)."]}}